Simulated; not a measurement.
{"formula": "SrCaSiS4", "space_group": "P2_1/m", "property": "band gap under pressure", "method": {"name": "r²SCAN, from cells of slightly less and more volume with the shape and atoms relaxed, at 0 K", "program": "dft", "known_error": "In our tests of r²SCAN on nine mostly stiff crystals without moments, the gap's dE/d ln V was on average 1.0 eV from the measured one and its dE/dP 7 meV per GPa, though a soft crystal's error per GPa can be many times that."}, "notes": ["The remaining notes are on the crystal's structure and ground state.", "The gap in r²SCAN is typically 20 to 30% too narrow, by our tests."], "caution": "Some of these results are doubtful; see the notes after them.", "structure": {"cell": {"a": 6.512, "b": 6.625, "c": 8.016, "beta": 107.67}, "sites": [["Sr", "2e", 0.2359, 0.25, 0.4332], ["Ca", "2e", 0.2757, 0.25, 0.9479], ["Si", "2e", 0.7278, 0.25, 0.8103], ["S", "2e", 0.9121, 0.25, 0.0754], ["S", "2e", 0.9187, 0.25, 0.6375], ["S", "4f", 0.4888, 0.502, 0.2447]], "relaxed_in": "r²SCAN", "starting_structure": "a calculated one from the Alexandria database"}, "values": {"gap_slope_with_pressure_meV_per_GPa": -51.6, "gap_slope_with_log_volume_eV": 2.09, "least_direct_gap_slope_with_log_volume_eV": null, "hydrostatic_bulk_modulus_GPa": 40.5}, "ground_state": {"method": "r²SCAN", "program": "dft", "energy_above_hull_meV_per_atom": 11, "band_gap_eV": 3.09, "magnetic_order": "none"}, "notes_on_the_results": {"notes": ["With 2% less and more volume (steps of 0.02 in ln V), and the shape and atoms relaxed, the pressure changes by +0.85 and −0.77 GPa, which is a bulk modulus of 40.5 GPa. Each 1% of volume changes a by 0.30%, b by 0.44% and c by 0.25%, and the angles too.", "The r²SCAN gap changes by −44 meV when squeezed and by +39 meV when stretched, so dE/d ln V is 2.09 eV and dE/dP is −51.6 meV per GPa.", "The least direct gap changes by −38 meV when squeezed and by +29 meV when stretched. Those make no single slope. The squeezed side alone gives a dE/d ln V of 1.89 eV and the stretched side 1.47, and neither counts as a result.", "Its elastic constants didn't settle whether the structure is mechanically stable, and these results are for it with its symmetry kept."]}, "run_times": {"this_property": ["r²SCAN relaxation in a fixed cell, 7 runs (14 atoms, 120 k-points): from 9 s (3 steps) to 15 s (5 steps) on 16 vCPUs, summing to 89 s.", "r²SCAN single point with band energies, 3 runs (14 atoms, 30 k-points, bands at 50 k-points): 5 to 7 s each on 16 vCPUs (AMD EPYC), summing to 18 s.", "Together these used 29 vCPU-minutes."]}}